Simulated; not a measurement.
{"formula": "Ag2Mo2O7", "space_group": "P-1", "property": "vacancy", "of": {"defect": "Ag vacancy", "site": ["Ag", "2i", 0.2061, 0.2135, 0.2255], "charge": 0}, "method": {"name": "r²SCAN supercell, relaxed in a fixed cell", "program": "dft", "known_error": "In 25 pure metals the vacancy's energy was 0.3 eV from the measured one on average and up to 1.1 eV off, and five vacancies other than O's in compounds with a gap were 0.2 to 1.1 eV too low; no alloy or metallic compound was checked, and of magnetic compounds only two oxides, whose O vacancies were 0.3 and 0.9 eV too high."}, "notes": ["It is in a supercell of 88 atoms that repeats every 10.0 Å.", "In the compound the chemical potential of Ag is at most its element's, and wherever it is lower, the vacancy costs less by as much.", "Only the neutral defect was calculated, though in a crystal with a gap a charged one may cost less.", "An element's sites are numbered in the order in which the structure lists them.", "The remaining notes are on the crystal's structure and ground state.", "r²SCAN puts Cu's and Ag's filled d levels too high, so such a compound's gap is typically 0.8 to 1.5 eV too narrow, and can close."], "caution": "Some of these results are doubtful; see the notes after them.", "values": {"formation_energy_with_its_atom_put_in_its_element_eV": 1.2, "the_same_with_no_atom_moved_eV": 1.45, "element_as": "fcc Ag (space group Fm-3m)", "change_of_net_moment_muB": null}, "structure": {"cell": {"a": 6.07, "b": 7.523, "c": 7.672, "alpha": 111.51, "beta": 92.5, "gamma": 113.14}, "sites": [["Ag", "2i", 0.2061, 0.2135, 0.2255], ["Ag", "2i", 0.2266, 0.7286, 0.5428], ["Mo", "2i", 0.2408, 0.7295, 0.0433], ["Mo", "2i", 0.3293, 0.3247, 0.7472], ["O", "2i", 0.075, 0.3789, 0.8928], ["O", "2i", 0.1388, 0.7502, 0.8383], ["O", "2i", 0.1669, 0.0537, 0.6667], ["O", "2i", 0.2501, 0.3902, 0.5647], ["O", "2i", 0.3571, 0.6409, 0.2682], ["O", "2i", 0.374, 0.9904, 0.2174], ["O", "2i", 0.4955, 0.3347, 0.0329]], "relaxed_in": "r²SCAN", "starting_structure": "a measured one from the Crystallography Open Database"}, "ground_state": {"method": "r²SCAN", "program": "dft", "energy_above_hull_meV_per_atom": 0, "magnetic_order": "none"}, "notes_on_the_results": {"notes": ["Of the sites that DFT relaxed, the cheapest is Ag1.", "Relaxing moves the nearest atoms: 4 O by 0.04 Å outwards on average.", "It has no moment in this cell, where both spins share an odd number of electrons equally, though a lone vacancy would have at least one unpaired. The crystal's gap in r²SCAN is 2.03 eV, and the vacancy leaves 1.0 holes in the valence band or near it. Electrons or holes crowd the band of so small a cell, and an estimate of that, 0.04 eV, has been taken off the energy.", "Many real oxides, nitrides and halides trap a hole on one or two anions beside a cation's vacancy, and a functional without exact exchange tends to spread it. So such a vacancy's empty levels may lie much deeper in the gap, and nothing here shows that it is a shallow acceptor.", "A learned potential (PET-OMat) gave DFT its first guesses, and found no other low minimum by pushing the atoms around this vacancy. Also relaxed: Ag2, 0.17 eV higher (its largest move is Ag's 0.25 Å)."]}, "run_times": {"this_property": ["The learned potential PET-OMat, relaxations of a supercell with a vacancy (87 atoms, 2 defect positions): 4.0 min on 16 vCPUs (AMD EPYC).", "r²SCAN relaxation in a fixed cell, 3 runs (8 k-points): from 38 s (88 atoms, 7 steps) to 1.9 min (87 atoms, 11 steps) on 16 vCPUs, summing to 4.2 min.", "r²SCAN single point, 7 runs (87 atoms): from 28 s (8 k-points) to 2.1 min (8 k-points, spin-polarised) on 16 vCPUs (Intel Xeon), summing to 9.0 min.", "r²SCAN single point, 2 runs (22 atoms): 9 s (32 k-points) and 26 s (72 k-points) on 4 vCPUs.", "Together these used 4.6 vCPU-hours.", "Its runs, timed or not, include those on the perfect crystal, but not any shared ones behind its element's energy."]}}